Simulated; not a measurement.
{"formula": "BiO(IO3)", "space_group": "Pca2_1", "property": "relaxed structure and ground state", "method": {"name": "BEEF-vdW", "program": "VASP 6.6.1", "in_general": "The crystal is relaxed with density functional theory in VASP, a plane-wave PAW code, using BEEF-vdW, a nonlocal van der Waals functional that was trained on molecules, solids and surfaces, with spin. DFT starts from a learned potential's guess (PET-MAD or PET-OMat) where that lies near the starting structure, and from the starting structure too where the guess goes far. A few collinear magnetic orders are tried wherever a moment survives, and the relaxation keeps the starting symmetry unless such an order lowers it. All this is at 0 K, for perfectly ordered crystals, without zero-point energy, spin–orbit coupling or a Hubbard U. VASP gives the energies, forces and stresses, and our own optimiser moves the atoms and the cell, with the stress corrected for the finite cutoff.", "caveats": ["Spin–orbit coupling, which is left out, may narrow this gap. In our tests on 266 insulators with bismuth, pooled over methods from PBE and r²SCAN to hybrids and G₀W₀, it took 0.45 eV off the gap in the median, and up to 1.7."]}, "values": {"volume_Å3_per_atom": 16.01, "density_g_per_cm3": 6.91, "formation_energy_eV_per_atom": -0.757, "band_gap_eV": 2.6, "least_direct_gap_eV": 2.79, "magnetic_order": "none"}, "structure": {"cell": {"a": 5.787, "b": 11.345, "c": 5.852}, "sites": [["Bi", "4a", 0.024, 0.1079, 0], ["I", "4a", 0.0056, 0.3634, 0.4779], ["O", "4a", 0.1221, 0.2186, 0.3795], ["O", "4a", 0.1462, 0.7045, 0.2215], ["O", "4a", 0.2363, 0.0008, 0.7313], ["O", "4a", 0.2465, 0.4306, 0.1232]], "relaxed_in": "BEEF-vdW", "starting_structure": "a measured one from the Crystallography Open Database", "before_relaxation": {"space_group": "Pca2_1", "cell": {"a": 5.658, "b": 11.039, "c": 5.748}, "sites": [["Bi", "4a", 0.0209, 0.1104, 0], ["I", "4a", 0.0023, 0.3671, 0.4755], ["O", "4a", 0.1206, 0.2196, 0.3801], ["O", "4a", 0.152, 0.7021, 0.2179], ["O", "4a", 0.2336, 0.0032, 0.7279], ["O", "4a", 0.2474, 0.4328, 0.1276]]}}, "measured": ["Measured at an unlisted temperature: a = 5.658 Å, b = 11.039 Å and c = 5.748 Å (Nguyen et al., Journal of the American Chemical Society, 2011; COD 4106584). The relaxed volume is 7.0% larger. In the measured cell, the relaxed fractional coordinates put every atom within 0.05 Å of its measured place."], "notes_on_the_results": {"notes": ["Relaxed BiO(IO₃): space group Pca2_1, 24 atoms in the primitive cell, 16.01 Å³ per atom, 6.91 g/cm³", "Neighbours: Bi has 7 O at 2.29 to 2.86 Å [1 more O at 3.31 Å]. I has 3 O (1 at 1.83, 1 at 1.84 and 1 at 1.87 Å) [IO₃ trigonal pyramid]. O1 has 1 I at 1.87 Å and 2 Bi at 2.50 and 2.61 Å. O2 has 1 I at 1.84 Å and 1 Bi at 2.86 Å (I–O–Bi 126°). O3 has 4 Bi at 2.29 to 2.60 Å. O4 has 1 I at 1.83 Å. The shortest Bi–Bi distance is 3.79 Å.", "The strongest bonds, judged by their lengths, form layers, and the shortest contact between those is I–O at 2.88 Å.", "Formation energy: −0.757 eV per atom, from rhombohedral Bi (space group R-3m), solid I₂ (space group Cmce) and O₂ molecules.", "Magnetism: no moments survive from a start with parallel spins.", "Band gap (BEEF-vdW): 2.60 eV, indirect, from a point near k = (0.44, 0.5, 0) to the zone-boundary point k = (0, 0.5, 0). The least direct gap is 2.79 eV, at the zone-boundary point k = (0, 0.5, 0). Spin–orbit coupling, which is left out, may narrow this gap. In our tests on 266 insulators with bismuth, pooled over methods from PBE and r²SCAN to hybrids and G₀W₀, it took 0.45 eV off the gap in the median, and up to 1.7. Here k is in the reciprocal axes of the conventional cell."]}, "run_times": {"this_calculation": ["VASP, BEEF-vdW single point (24 atoms, 18 k-points, spin-polarised, light settings): 2.4 min on 32 vCPUs (AMD EPYC).", "The learned potential PET-OMat, finite-difference Hessian to precondition DFT's relaxation, 2 runs (24 atoms): 10 to 13 s each on 4 vCPUs (AMD EPYC).", "VASP, BEEF-vdW relaxation, 2 runs (24 atoms): 8.9 min (18 k-points, 6 steps) and 11 min (75 k-points, 3 steps) on 32 vCPUs (AMD EPYC).", "VASP, BEEF-vdW single point with band energies (24 atoms, 24 k-points, bands at 115 k-points): 12 min on 32 vCPUs (AMD EPYC).", "Together these used 18 vCPU-hours."]}}